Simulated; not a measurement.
{"formula": "Nb4Mo2C3As3", "space_group": "C2/c", "property": "relaxed structure and formation energy", "method": {"name": "r²SCAN", "program": "dft", "known_error": "On compounds other than oxides and halides in our tests, it missed measured formation enthalpies by 0.06 eV per atom and volumes by 1.6% on average. Its competing phases and elements may have used any of our builds. Put on one zero, their energies agreed within 0.13 meV per atom in nine of ten, but about one magnetic run in fifty ended in another state."}, "notes": ["A learned potential took the relaxation's first steps, and DFT finished it. No distortion of lower symmetry was looked for, except any that an order of spins or orbitals brings, so the crystal may be unstable against one.", "The hull is built from a list of measured and predicted phases of these elements, in the same method. Most of those were relaxed by a learned potential and then loosely by DFT, which in a few left the potential's cell as it was.", "In our tests the cohesive energies of 22 transition metals missed by 0.4 eV per atom on average, and a compound carries its elements' errors in proportion.", "The states at the Fermi level are averaged over about 0.1 eV.", "A label such as Nb1 counts that element's sites, in the structure's order.", "The formation energy is relative to bcc Nb, bcc Mo, graphite and black As (not its usual form).", "Our list of phases has no other structure of this formula, so none was compared."], "structure": {"cell": {"a": 9.892, "b": 5.712, "c": 12.353, "beta": 105.5}, "sites": [["Nb", "8f", 0.1157, 0.087, 0.0966], ["Nb", "8f", 0.2191, 0.0805, 0.4033], ["Mo", "8f", 0.0528, 0.4181, 0.9146], ["C", "4c", 0.25, 0.25, 0], ["C", "8f", 0.0854, 0.2453, 0.4999], ["As", "4e", 0, 0.899, 0.25], ["As", "8f", 0.1578, 0.4252, 0.2502]], "relaxed_in": "r²SCAN", "before_relaxation": {"source": "a calculated one from the Open Quantum Materials Database", "space_group": "C2/c", "cell": {"a": 9.845, "b": 5.683, "c": 12.594, "beta": 105.09}, "sites": [["Nb", "8f", 0.1156, 0.0843, 0.0968], ["Nb", "8f", 0.2179, 0.0827, 0.403], ["Mo", "8f", 0.0548, 0.4166, 0.9146], ["C", "4c", 0.25, 0.25, 0], ["C", "8f", 0.0844, 0.2478, 0.5001], ["As", "4e", 0, 0.8973, 0.25], ["As", "8f", 0.157, 0.4265, 0.2499]]}}, "values": {"formation_energy_eV_per_atom": -0.536, "energy_above_hull_meV_per_atom": 46, "cohesive_energy_eV_per_atom": 6.24, "band_gap_eV": 0.0, "states_at_fermi_level_per_eV_per_atom": 0.49, "unenhanced_sommerfeld_coefficient_mJ_per_K2_per_mol_of_atoms": 1.15, "density_g_per_cm3": 8.14, "volume_Å3_per_atom": 14.01, "magnetic_order": "none", "dimensions_of_bonding": 3, "is_polar": false, "nearest_neighbours_Å": {"Mo–C": 2.17, "Nb–C": 2.21, "Mo–As": 2.65}, "neighbours": {"Nb1 and Nb2": "3 C at 2.21 to 2.22 Å, 3 As at 2.66 to 2.69 Å, 4 Mo (1 at 2.88 and 3 at 3.27 to 3.32 Å) and 5 Nb at 3.00 to 3.32 Å [NbC₃As₃ octahedron, angles 78 to 97°]", "Mo": "3 C (1 at 2.17 and 2 at 2.18 Å), 3 As (1 at 2.65 and 2 at 2.67 Å), 1 Mo at 2.76 Å and 8 Nb (2 at 2.88 and 6 at 3.27 to 3.32 Å) [MoC₃As₃ octahedron, angles 72 to 101°]", "C1": "2 Mo at 2.18 Å and 4 Nb at 2.21 Å", "C2": "2 Mo at 2.17 and 2.18 Å and 4 Nb at 2.22 Å", "As1 and As2": "2 Mo at 2.65 to 2.67 Å, 4 Nb at 2.66 to 2.69 Å and 2 As at 3.12 Å"}, "lowest_mixture_of_other_formulas": [{"formula": "Nb3CAs2", "space_group": "P6_3/mmc", "share_of_atoms": 0.667, "formation_energy_eV_per_atom": -0.782, "structure_is_from": "our own calculations"}, {"formula": "MoC", "space_group": "P-6m2", "share_of_atoms": 0.264, "formation_energy_eV_per_atom": -0.159, "structure_is_from": "the Materials Project"}, {"formula": "Mo5As4", "space_group": "I4/m", "share_of_atoms": 0.062, "formation_energy_eV_per_atom": -0.315, "structure_is_from": "the Materials Project"}, {"formula": "C", "share_of_atoms": 0.007}], "energy_above_that_mixture_meV_per_atom": 46}, "notes_on_the_results": {"notes": ["Through its 3 C and 3 As, each Nb shares a face with 1 Nb, edges with 5 Nb and 4 Mo, and corners with 5 Nb (Nb–C/As–Nb 133 to 180°) and 4 Mo. Through its 3 C and 3 As, Mo shares a face with 1 Mo, edges with 8 Nb and 1 Mo, and corners with 8 Nb and 1 Mo (Mo–C–Mo 180°).", "No lower state came from starting with parallel or opposed spins. The first, coarse run had moments, which died in the relaxation."]}, "run_times": {"relaxation_and_ground_state": ["The learned potential PET-MAD, first guess at the structure, which DFT may not use (24 atoms): 9 s on 4 vCPUs (AMD EPYC).", "r²SCAN single point, 12 runs: from 10 s (24 atoms, 108 k-points, light settings) to 94 s (48 atoms, 54 k-points, spin-polarised, light settings) on 16 vCPUs, summing to 6.4 min.", "r²SCAN relaxation, 2 runs (24 atoms, 144 k-points, spin-polarised, 7 steps): 58 s to 2.2 min each on 16 vCPUs.", "r²SCAN single point with band energies (24 atoms, 144 k-points, bands at 194 k-points): 57 s on 16 vCPUs (Intel Xeon).", "Together these used 2.8 vCPU-hours."]}}